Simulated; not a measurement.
{"formula": "Sr2LaPt9", "space_group": "R-3m", "property": "optical response and colour of a metal", "method": {"name": "r²SCAN", "program": "dft", "known_error": "In our tests on 21 metals, its reflectance near 633 nm missed the measured one by 4 percentage points in the median, but by 19 to 28 in copper, TiN and AuAl₂, and in an earlier test by 38 in VN."}, "notes": ["The spectrum is that of independent particles, without local fields or spin–orbit coupling. The free electrons' damping isn't calculated, but taken as 0.1 eV. The transitions between bands are smeared by 0.1 eV, and their lifetimes, which would smooth peaks and dips, are left out.", "A reflectance is a flat surface's at normal incidence, and the colour is that of its mirror reflection in daylight. They and ε are means over polarisations. The film is free-standing and has that mean ε, and the sunlight is AM1.5G. The sphere is far smaller than the wavelength, and a value for a range is a mean over photon energy.", "r²SCAN misplaces the f levels of La, so the transitions from or to them are unreliable.", "The lowest plasmon is taken as the first energy at which ε₁ rises through zero with an ε₂ under 2, or under 5 if that zero is sharp. The strongest peak of energy loss can lie far higher. Over 8 eV ε₁ often grazes zero, so the plasmon can be many eV wide, and another zero could have counted. Its energy hasn't been tested against measurement."], "structure": {"cell": {"a": 5.458, "c": 26.864}, "sites": [["Sr", "6c", 0, 0, 0.142], ["La", "3a", 0, 0, 0], ["Pt", "3b", 0, 0, 0.5], ["Pt", "6c", 0, 0, 0.3324], ["Pt", "18h", 0.1659, 0.8341, 0.2505]], "relaxed_in": "r²SCAN", "starting_structure": "a calculated one from the Alexandria database"}, "values": {"unscreened_plasma_energy_of_free_electrons_eV": 3.36, "least_unscreened_plasma_energy_over_polarisations_eV": 2.67, "polarisation_of_plasmon_and_onset": "across c", "lowest_plasmon_eV": 21.51, "interband_onset_eV": null, "reflectance_percent": {"450 nm": 55, "550 nm": 59, "633 nm": 62, "650 nm": 62}, "permittivity_at_633_nm": {"ε1": -7.8, "ε2": 23}, "interband_ε2": {"0.5 eV": 65, "0.75 eV": 43, "1 eV": 35, "1.25 eV": 39, "1.5 eV": 37, "2 eV": 22, "3 eV": 13, "5 eV": 6.4}, "plasmonic_quality_−ε1/ε2_at_633_nm": 0.34, "colour_CIELAB": {"L*": 81, "a*": 0, "b*": 4, "C*": 4}, "sunlight_absorbed_by_an_opaque_piece_percent": 38, "daylight_through_a_10_nm_film_percent": 22, "width_of_hyperbolic_range_eV": 0.0, "absorption_of_a_small_sphere_in_water_um2_per_um3": {"400 to 700 nm": 15, "700 to 1350 nm": 4.1}, "mean_interband_ε2_from_800_to_2500_nm": 42}, "ground_state": {"method": "r²SCAN", "program": "dft", "energy_above_hull_meV_per_atom": 12, "magnetic_order": "none"}, "notes_on_the_results": {"notes": ["The free electrons' plasma energy is 3.36 eV (3.7 across c and 2.7 along c). The plasmon is given for light polarised across c, where the crystal conducts best. That polarisation's ε₁ first rises through zero at 0.89 eV, but with an ε₂ of 33 that is too damped to count as a plasmon. The lowest zero that is sharp, or has little loss, is the plasmon at 21.51 eV.", "For light polarised across c, the ε₂ of the transitions between bands is already over 1 at 0.3 eV, the lowest energy that is looked at, so no onset is given. A clear window, in which it stays under 1 just above the plasmon, is looked for only where the plasmon lies under 5 eV.", "At 633 nm, by axis, ε is −2.1 + 21i across c and −19 + 29i along c. Depending on the polarisation, it reflects 56% across c and 73% along c, a contrast of 17 points.", "The absorption of a small sphere of it in water has no strong, clear peak between 0.5 and 5 eV, but rises to 74 μm² per μm³ by 5 eV. The sphere's plasmon needs ε₁ near −3.5 and a small ε₂.", "From 1.16 eV to 1.52 eV, ε₁ is negative for one polarisation and positive for another, and that is the widest of several such stretches. But to count as hyperbolic it has to be larger in size than ε₂ in both, and no such range is 0.05 eV wide. Within that stretch it comes nearest at 1.32 eV, where ε is −4.4 + 33i across c and 13 + 47i along c."]}, "run_times": {"this_property": ["r²SCAN single point with independent-particle optics (12 atoms, 256 k-points, 232 bands, k·p interpolation between the k-points): 3.2 min on 4 vCPUs (AMD EPYC)."]}}